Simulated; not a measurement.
{"formula": "Ga2O3", "space_group": "R-3c", "property": "a dopant's or impurity's charge states, levels and formation energy", "of": {"defect": "interstitial Al"}, "series": ["Guests between the atoms in Ga2O3 (R-3c)", "Al between the atoms in different crystals"], "results": {"r²SCAN": {"method": {"name": "r²SCAN supercell at one k-point, searched from several starting structures in PBEsol, corrected for its size, and set against HSE06's band edges, with the energies of the states that are stable or nearly so from a larger supercell of 190 atoms", "program": "VASP 6.6.1 for the supercells and the alignment of the band edges, and our DFT code for the host's permittivities, gap in HSE06 and competing phases, with our own scripts for the search, the relaxations and the size correction", "known_error": "As it's run here, against 10 measured levels of interstitials (all in Si or Ge), this method was 0.08 eV off on average, or 7% of the gap (18% at worst), where guessing mid-gap is 27% off. Any that it didn't find in the gap (2) count as at its edge. That passed our mark. The tests of the method as it's run here weren't blind: the calculation, and our rules for which values count, were refined after results on those cases had been seen, though nothing was fitted to them. Formation energies were checked only for 8 interstitial 3d metals in Si, and were 0.43 eV (16%) from measured ones on average, and mostly too low.", "formation_energies": "They are VASP's, all lowered by 0.12 eV, which is our DFT code's difference from it on single points at a charge of +3, each with its own elements. That is because VASP's PAW files here are lighter."}, "values": {"host_band_gap_in_HSE06_eV": 4.64, "stable_charges": [3, 2, 1, 0], "further_charges_may_be_stable": true, "transition_levels": [{"charges": "+3/+2", "rests_on": "a hydrogen-like model with r²SCAN's band mass", "above_valence_band_eV": 4.48, "below_conduction_band_eV": 0.16, "kind": "shallow donor"}, {"charges": "+2/+1", "rests_on": "a hydrogen-like model with r²SCAN's band mass", "above_valence_band_eV": 4.57, "below_conduction_band_eV": 0.07, "kind": "shallow donor"}, {"charges": "+1/0", "rests_on": "a hydrogen-like model with r²SCAN's band mass", "above_valence_band_eV": 4.62, "below_conduction_band_eV": 0.02, "kind": "shallow donor"}], "formation_energy_with_fermi_level_at_valence_band_top_eV": {"+3": -7.11, "+2": -2.63, "+1": 1.93, "0": 6.55}, "formation_energy_with_fermi_level_in_mid_gap_eV": -0.15, "growth_for_these_energies": {"favours_the_defect": "most", "chemical_potentials_from_elements_at_0_K_eV": {"Al": -3.27}, "in_equilibrium_with": ["solid GaO from our own calculations", "solid Al₂O₃ from the Materials Project"]}}, "bader_charges": {"method": "Bader's partition of r²SCAN's density in our DFT code, on VASP's structures and spins, in units of e. They are usually much smaller than formal charges.", "by_the_cell's_charge": {"+3": {"guest": 2.58, "nearest_neighbours": [{"element": "O", "count": 6, "mean_charge": -1.44, "in_the_perfect_crystal": -1.34}]}}}, "second_code": {"method": "Our DFT code repeated the stable states in r²SCAN as single points on VASP's structures and spins, with its own PAW files and its own energies of the elements. It then searched each for a lower electronic state, with the spin free and the atoms held. The structures, the band edges, any change in a larger supercell and any hydrogen-like estimate are taken from the first calculation, so those aren't checked.", "formation_energy_from_the_elements_in_mid_gap": {"VASP_eV": -3.3, "dft_eV": -3.42, "difference_as_percent": -3.5}, "search_by_charge": {"+3": "It found no state more than 0.05 eV lower."}}}, "HSE06": {"method": {"name": "HSE06 supercell at one k-point, with the atoms relaxed from where r²SCAN left them after a search in PBEsol, and corrected for its size, with r²SCAN's changes of energy in a larger supercell of 190 atoms", "program": "Our DFT code, after the semilocal runs in VASP 6.6.1, with our own scripts for the search, the relaxations and the size correction", "known_error": "As it's run here, against 9 measured levels of interstitials (all in Si or Ge), this method was 0.13 eV off on average, or 12% of the gap (28% at worst), where guessing mid-gap is 26% off. Any that it didn't find in the gap (2) count as at its edge. That missed our pass mark, since it lacked over a fifth of the levels. It gave no value for 1 more. The tests of the method as it's run here weren't blind: the calculation, and our rules for which values count, were refined after results on those cases had been seen, though nothing was fitted to them."}, "values": {"host_band_gap_eV": 4.64, "stable_charges": [3, 2, 1, 0], "further_charges_may_be_stable": true, "transition_levels": [{"charges": "+3/+2", "rests_on": "a hydrogen-like model with r²SCAN's band mass", "above_valence_band_eV": 4.48, "below_conduction_band_eV": 0.16, "kind": "shallow donor"}, {"charges": "+2/+1", "rests_on": "a hydrogen-like model with r²SCAN's band mass", "above_valence_band_eV": 4.57, "below_conduction_band_eV": 0.07, "kind": "shallow donor"}, {"charges": "+1/0", "rests_on": "a hydrogen-like model with r²SCAN's band mass", "above_valence_band_eV": 4.62, "below_conduction_band_eV": 0.02, "kind": "shallow donor"}]}, "second_code": {"method": "For a random sample, VASP repeated this study in HSE06 with its own PAW files, from the same structures of r²SCAN's, which it relaxed. It shares the host's gap, the step from the supercell's k-point to the valence-band top, the permittivity and r²SCAN's changes in a larger supercell. It tried only the spins that r²SCAN had, and made no search for a lower state.", "formation_energy_from_the_elements_in_mid_gap": {"dft_eV": -3.39, "VASP_eV": -3.33, "difference_as_percent": 1.7}, "result": "Neither code has a settled deep level."}}, "DD-RSH-CAM": {"method": {"name": "DD-RSH-CAM supercell at one k-point, with the atoms relaxed from where r²SCAN left them after a search in PBEsol, and corrected for its size, with r²SCAN's changes of energy in a larger supercell of 190 atoms", "program": "Our DFT code, after the semilocal runs in VASP 6.6.1, with our own scripts for the search, the relaxations and the size correction", "known_error": "As it's run here, against 9 measured levels of interstitials (all in Si or Ge), this method was 0.23 eV off on average, or 20% of the gap (54% at worst), and mostly too high, where guessing mid-gap is 26% off. Any that it didn't find in the gap (2) count as at its edge. That missed our pass mark, since it lacked over a fifth of the levels. It gave no value for 1 more. The tests of the method as it's run here weren't blind: the calculation, and our rules for which values count, were refined after results on those cases had been seen, though nothing was fitted to them."}, "values": {"host_band_gap_eV": 5.89, "stable_charges": [3, 2, 1, 0], "further_charges_may_be_stable": true, "transition_levels": [{"charges": "+3/+2", "rests_on": "a hydrogen-like model with r²SCAN's band mass", "above_valence_band_eV": 5.73, "below_conduction_band_eV": 0.16, "kind": "shallow donor"}, {"charges": "+2/+1", "rests_on": "a hydrogen-like model with r²SCAN's band mass", "above_valence_band_eV": 5.82, "below_conduction_band_eV": 0.07, "kind": "shallow donor"}, {"charges": "+1/0", "rests_on": "a hydrogen-like model with r²SCAN's band mass", "above_valence_band_eV": 5.87, "below_conduction_band_eV": 0.02, "kind": "shallow donor"}]}, "second_code": {"method": "For a random sample, VASP repeated this study in DD-RSH-CAM with its own PAW files, from the same structures of r²SCAN's, which it relaxed. It shares the host's gap, the step from the supercell's k-point to the valence-band top, the permittivity and r²SCAN's changes in a larger supercell. It tried only the spins that r²SCAN had, and made no search for a lower state.", "result": "Neither code has a settled deep level."}}}, "agreement": "The functionals r²SCAN, HSE06 and DD-RSH-CAM agree that this defect can turn positive (a donor level), and that it is stable at a charge of +3, +2, +1 and 0. A level counts here however deep it is, and needn't dope the crystal. Further charges may be stable in each. Of the levels that can be compared, (+2/+1) differs most: r²SCAN, HSE06 and DD-RSH-CAM make it shallow by the same hydrogen-like model, and differ by 1% of the gap. These results aren't independent: the hybrids start from r²SCAN's structures and spins, or from each other's, and try no other charge, and r²SCAN takes HSE06's band edges.", "formation_energy_from_the_elements_in_mid_gap": {"about": "The guest comes from its element at 0 K, and any atom that it replaces returns to its own, so no compound limits their chemical potentials. The Fermi level is in the middle of HSE06's gap, and each method has its own lowest charge there. The elements have r²SCAN's structures and magnetic orders in each method, but for weak moments and moves worth under 0.05 eV, and any change that r²SCAN found in a larger supercell is added in each. Unless it's noted otherwise, the r²SCAN and rev-vdW-DF2 values are VASP's, shifted by our DFT code's difference from it on single points in r²SCAN. The HSE06 value comes from the same code and supercells as its levels, with no dispersion forces. The rev-vdW-DF2 value comes from single points in VASP on r²SCAN's structures and spins, at each charge within 0.5 eV of the lowest in r²SCAN. HSE06's and rev-vdW-DF2's formation energies haven't been checked against measurements.", "r²SCAN": {"program": "VASP, shifted towards our DFT code", "charge": 3, "energy_eV": -3.42}, "HSE06": {"program": "our DFT code", "charge": 3, "energy_eV": -3.39, "by_charge_with_fermi_level_at_valence_band_top_eV": {"+3": -10.35}}, "rev-vdW-DF2": {"program": "VASP, shifted towards our DFT code", "charge": 3, "energy_eV": -3.17}, "agreement": {"on_the_sign": "they agree", "spread_eV": 0.25, "spread_as_percent_of_the_mean_size": 8}}, "explaining_quantities": {"about": "These are for the first supercell, and the charges that came out stable, except those whose energy is only an estimate. Each functional relaxes from the last one's structure, and stops once it's predicted to gain under 8 meV more (16 in r²SCAN, after its first step), so distances may be a few hundredths of an Å off its own minimum, or still the last one's. One k-point can split bonds that should be equal, by as much as 6% for a soft centre in a narrow gap, and so a splitting of that size doesn't show a real distortion. A guest's move off its site may be false too. Orbitals are Kohn–Sham ones at the supercell's one k-point, which misses the band edges, and count from that functional's own valence-band top with no correction for the cell's charge, so they aren't transition levels. The nearest atoms needn't all be bonded.", "host_band_edges_on_r²SCAN's_structure_with_the_mean_potentials_aligned": {"r²SCAN": {"valence_band_top_eV": 0.0, "conduction_band_bottom_eV": 3.54}, "HSE06": {"valence_band_top_eV": -0.8, "conduction_band_bottom_eV": 3.83}}, "host_static_permittivity_in_r²SCAN_principal_values": [12.3, 12.3, 18.1], "r²SCAN": {"moments_and_shares": "within VASP's atomic spheres", "by_charge": {"+3": {"nearest_atoms_Å": {"O": [1.89, 1.89, 1.9, 1.9, 1.9, 1.9]}, "largest_move_of_a_host_atom_Å": 0.46, "the_cell's_moment_μB": 0, "highest_filled_orbital": {"eV": -0.15, "percent_on_the_guest": 0}, "lowest_empty_orbital": {"eV": 4.55, "percent_on_the_guest": 0}}}}, "HSE06": {"moments_and_shares": "Hirshfeld's and Voronoi's, in our DFT code", "by_charge": {"+3": {"nearest_atoms_Å": {"O": [1.89, 1.89, 1.89, 1.9, 1.89, 1.9]}, "largest_move_of_a_host_atom_Å": 0.46, "the_cell's_moment_μB": 0, "highest_filled_orbital": {"eV": -0.17, "percent_on_the_guest": 0}, "lowest_empty_orbital": {"eV": 5.67, "percent_on_the_guest": 0}}}}, "DD-RSH-CAM": {"moments_and_shares": "Hirshfeld's and Voronoi's, in our DFT code", "by_charge": {"+3": {"nearest_atoms_Å": {"O": [1.88, 1.88, 1.89, 1.89, 1.89, 1.89]}, "largest_move_of_a_host_atom_Å": 0.44, "the_cell's_moment_μB": 0, "highest_filled_orbital": {"eV": -0.18, "percent_on_the_guest": 0}, "lowest_empty_orbital": {"eV": 6.99, "percent_on_the_guest": 0}}}}}, "structure": {"host": {"relaxed_in": "r²SCAN", "relaxed_by": "our DFT code", "cell": {"a": 4.986, "c": 13.444}, "sites": [["Ga", "12c", 0, 0, 0.1446], ["O", "18e", 0.3036, 0, 0.25]], "starting_structure": "a measured one from the Crystallography Open Database"}, "defect_in_r²SCAN": {"supercell_vectors_Å": [[-4.986, -8.635, 0.0], [-9.971, 0.0, 0.0], [-4.986, -2.878, -8.962]], "the_16_nearest_atoms_from_the_guest_by_charge_Å": {"+3": [["O", -0.73, 1.37, -1.09], ["O", 0.73, -1.37, 1.08], ["O", -1.55, 0.05, 1.09], ["O", 0.82, 1.32, 1.09], ["O", 1.55, -0.05, -1.09], ["O", -0.82, -1.32, -1.09], ["Ga", 0.0, 0.0, -2.4], ["Ga", 0.0, -0.01, 2.4], ["Ga", -2.55, 1.48, -0.33], ["Ga", 0.01, 2.94, 0.33], ["Ga", 2.56, 1.46, -0.33], ["Ga", -0.01, -2.95, -0.33], ["Ga", 2.55, -1.48, 0.33], ["Ga", -2.56, -1.47, 0.33], ["O", -3.21, -0.15, -1.09], ["O", 1.48, 2.85, -1.09]]}}}, "notes": {"on all the methods": ["Charges from +3 to +1 were calculated, in a supercell of 80 atoms whose images lie 10.0 Å apart. There, at one mean-value k-point, away from Γ, VASP relaxed 24 defect structures with PBEsol, and then, with r²SCAN, the best at each charge that the defect held. A relaxation stops, often at its first step in the second functional, once it is predicted to gain under 4 meV more in the first or 8 meV in the second (16 after its first step), and that gain is counted. One that runs out of steps may have up to 50 meV left. The size correction (after Kumagai and Oba) uses a static permittivity of 12.3 to 18.1 by axis. Of the structures in PBEsol, 12 began from random places, at a charge of +3. Where PBEsol left other forms near the best there, the lowest few were relaxed in r²SCAN too. Last, two in PBEsol began from the best structure of a nearby charge. That stage found no clearly lower state that is counted. Since the first supercell's size can decide between close structures, one more of them, at a charge of +3, was relaxed in r²SCAN in a larger one too. No clearly lower state came of that.", "No run was made at a charge of 0, so a deeper state there isn't ruled out. No run was made at a negative charge, since the search stops where PBEsol shows no level of the defect's own for more electrons, so such a state isn't ruled out.", "Only its likeliest places and some random ones were calculated, so a lower one may have been missed.", "A guest that takes a host atom's site, and leaves that atom between the others, can count as this defect too, but the search often misses such forms. The values aren't compared with those of the two as separate defects, which may cost less.", "Only the nearest neighbours are listed, so longer bonds may be left out.", "Every value leaves out spin–orbit coupling, which in r²SCAN hardly changes the host's gap.", "The host was relaxed with its symmetry kept. On a coarser k-mesh that both codes took, VASP's gap with the supercell's PAW files differs from our DFT code's in HSE06 by −0.019 eV (−0.4%), and in DD-RSH-CAM by −0.041 eV (−0.7%). The conduction-band bottom is set by our DFT code's gap, so depths below it from VASP's cells would change by as much against VASP's own.", "DD-RSH-CAM's share of exact exchange comes from the electronic permittivity in r²SCAN, and wasn't made self-consistent. Fitted to the screening in the random-phase approximation on r²SCAN's bands, its inverse range is 1.53 Å⁻¹.", "The search can still miss a lower structure. In 91 settled defects of a random sample, twelve further random starting structures at each charge that they held lowered the least energy at some Fermi level by over 0.1 eV in 11, in r²SCAN's first supercell. The median of those falls was 0.4 eV (17% of the gap), and the largest 1.9 eV. Counting unstable charges too, 27 of 424 states fell by over 0.1 eV. This record's values include no such further random structures.", "To scale any error here, 0.1 eV is 2.2% of this crystal's gap in HSE06. The tests and other runs of ours that the methods' notes cite mostly used earlier builds of the programs."], "on r²SCAN": ["Aligned by the mean electrostatic potential, HSE06's valence-band top lies 0.80 eV below r²SCAN's, and its conduction-band bottom 0.29 eV above r²SCAN's, whose gap is 3.54 eV with the supercell's settings. Unless it is said below, a deep level stays put while those edges move, so its depth changes by that edge's shift.", "With r²SCAN, VASP also relaxed the states that are stable or nearly so in a larger supercell, of 190 atoms whose images lie 13.3 Å apart, and corrected them likewise. That changed their energies by +0.11 eV at +3. The results include those changes, while the structures are the first cell's. Any other charge takes the change of the nearest one that was repeated. Counting from the valence-band top, the first cell alone gave (+3/+2) shallow, about 0.16 eV from the conduction-band bottom by a hydrogen-like model; (+2/+1) shallow, about 0.071 eV from the conduction-band bottom by a hydrogen-like model; (+1/0) shallow, about 0.018 eV from the conduction-band bottom by a hydrogen-like model. A still larger cell might move the formation energy by up to as much again, either way.", "The level (+3/+2) is shallow: no deeper state of its electron was found by a search that began in PBEsol, and a hydrogen-like model with a calculated band mass of 0.26 free-electron masses binds it by roughly 0.16 eV. The level (+2/+1) is shallow: no deeper state of its electron was found by a search that began in PBEsol, and a hydrogen-like model with a calculated band mass of 0.26 free-electron masses binds it by roughly 0.071 eV. The level (+1/0) is shallow: no supercell had that charge, and a hydrogen-like model with a calculated band mass of 0.26 free-electron masses binds it by roughly 0.018 eV.", "At a charge of +3, it has 6 O at 1.90 Å.", "From its element at 0 K, whatever else that would form, it costs 3.26 eV less.", "O₂ is taken as no richer than at 1000 K and 1 bar, and all else is at 0 K. With the Fermi level less than 2.37 eV above the valence-band top its energy is below zero, so it would form until it had pushed the Fermi level back.", "The size correction reaches 1.7 eV in the first supercell, so the energy at a charge of +3 is less sure. HSE06 often makes so wide a gap too narrow, by a few tenths of an eV or, in the widest, by over 2 eV, so levels may lie further from one edge or both than is given, and one just inside the true gap may be missed. The edges' error also passes into the formation energies of charged states, and of those with a shallow or localised carrier.", "The chemical potentials rest on energies at 0 K in r²SCAN, by our DFT code, of the elements, the host and any competing phases, each relaxed within its symmetry and searched for lower magnetic states in small cells. Those phases were picked from lists of known and predicted crystals by earlier calculations and learned potentials' estimates, so one may have been missed. Unmeasured cells that seem to be only the host with a little of the guest weren't counted.", "The potentials depend on a compound of which our lists have no measured structure. If it isn't really so stable, the defect would usually cost less.", "By these energies, which may misrank them, this crystal lies at least 17 meV per atom above another form of its formula. Competing phases that are at least four fifths that formula were raised by as much for that part of their atoms, or that difference would count many times over."], "on HSE06": ["Our DFT code then relaxed the perfect cell and four of the defect's structures in HSE06, on the same lattice. The perfect cell's atoms hardly moved. The valence-band top and the gap of 4.64 eV are HSE06's by our DFT code for the crystal's own cell, whose atoms were relaxed likewise, but on a k-mesh and with its symmetry kept. That hardly changed the gap.", "At each structure's end our DFT code searched for a lower electronic state, with the net spin free. The atoms were held in that search, so it can miss a state that is lower only once they have moved. For the states that count it found none more than 0.03 eV lower.", "With r²SCAN, VASP also relaxed the states that are stable or nearly so in a larger supercell, of 190 atoms whose images lie 13.3 Å apart, and corrected them likewise. That changed their energies by +0.11 eV at +3. HSE06 wasn't run in that cell, and its energies at those charges are given the same changes. Any other charge takes the change of the nearest one that was repeated.", "As the Fermi level rises through the gap, the defect's charge goes from +3 to +2, then +1, then 0. (+3/+2) is shallow: no deeper state of its electron was found, and a hydrogen-like model with a calculated band mass of 0.26 free-electron masses binds it by roughly 0.16 eV. (+2/+1) is shallow: no deeper state of its electron was found, and a hydrogen-like model with a calculated band mass of 0.26 free-electron masses binds it by roughly 0.071 eV. (+1/0) is shallow: no supercell had that charge, and a hydrogen-like model with a calculated band mass of 0.26 free-electron masses binds it by roughly 0.018 eV. No negative state was found to be stable in the gap.", "Counting from the valence-band top, the study from r²SCAN's energies, in the same gap, has (+3/+2) shallow, about 0.16 eV from the conduction-band bottom by a hydrogen-like model; (+2/+1) shallow, about 0.071 eV from the conduction-band bottom by a hydrogen-like model; (+1/0) shallow, about 0.018 eV from the conduction-band bottom by a hydrogen-like model.", "At a charge of +3, it has 6 O at 1.89 Å.", "The defect's own relaxation in HSE06 gained 0.02 eV at +3, 0.03 eV at +2 and 0.05 eV at +1.", "These further numbers aren't settled. Another state at a charge of +2 isn't counted, since some of the charge is in a band. If it is counted, then by HSE06's own states, at +3, +2 and +1, (+3/+2) lies 0.36 eV inside the conduction band. The energy of so spread an electron depends on the cell. At its one k-point, the perfect crystal's lowest empty level lies 1.18 eV above the conduction-band bottom, and the electron gains up to 0.17 eV by exchange with itself.", "A shallow level's depth isn't the hybrid's own, since the model takes the mass and permittivity that the study in r²SCAN used. HSE06 often makes so wide a gap too narrow, by a few tenths of an eV or, in the widest, by over 2 eV, so levels may lie further from one edge or both than is given, and one just inside the true gap may be missed."], "on DD-RSH-CAM": ["Our DFT code then relaxed the perfect cell and four of the defect's structures in DD-RSH-CAM, on the same lattice. The perfect cell's atoms moved by up to 0.01 Å, which gained 0.00 eV, and the defect's structures were given the same moves beforehand. The valence-band top and the gap of 5.89 eV are DD-RSH-CAM's by our DFT code for the crystal's own cell, whose atoms were relaxed likewise, but on a k-mesh and with its symmetry kept. That hardly changed the gap. DD-RSH-CAM's share of exact exchange falls from 100% at short range to 25% at long range, which is the inverse of the crystal's electronic permittivity, and is half way between at 0.3 Å.", "At each structure's end our DFT code searched for a lower electronic state, with the net spin free. The atoms were held in that search, so it can miss a state that is lower only once they have moved. For the states that count it found none more than 0.03 eV lower.", "With r²SCAN, VASP also relaxed the states that are stable or nearly so in a larger supercell, of 190 atoms whose images lie 13.3 Å apart, and corrected them likewise. That changed their energies by +0.11 eV at +3. DD-RSH-CAM wasn't run in that cell, and its energies at those charges are given the same changes. Any other charge takes the change of the nearest one that was repeated.", "As the Fermi level rises through the gap, the defect's charge goes from +3 to +2, then +1, then 0. (+3/+2) is shallow: no deeper state of its electron was found, and a hydrogen-like model with a calculated band mass of 0.26 free-electron masses binds it by roughly 0.16 eV. (+2/+1) is shallow: no deeper state of its electron was found, and a hydrogen-like model with a calculated band mass of 0.26 free-electron masses binds it by roughly 0.071 eV. (+1/0) is shallow: no supercell had that charge, and a hydrogen-like model with a calculated band mass of 0.26 free-electron masses binds it by roughly 0.018 eV. No negative state was found to be stable in the gap.", "Counting from the valence-band top, the study from r²SCAN's energies, in HSE06's gap of 4.6 eV, has (+3/+2) shallow, about 0.16 eV from the conduction-band bottom by a hydrogen-like model; (+2/+1) shallow, about 0.071 eV from the conduction-band bottom by a hydrogen-like model; (+1/0) shallow, about 0.018 eV from the conduction-band bottom by a hydrogen-like model.", "At a charge of +3, it has 6 O at 1.88 Å.", "The defect's own relaxation in DD-RSH-CAM gained 0.05 eV at +3, 0.08 eV at +2 and 0.10 eV at +1.", "These further numbers aren't settled. Another state at a charge of +2 isn't counted, since some of the charge is in a band. If it is counted, then by DD-RSH-CAM's own states, at +3, +2 and +1, (+3/+2) lies 0.10 eV inside the conduction band. The energy of so spread an electron depends on the cell. At its one k-point, the perfect crystal's lowest empty level lies 1.25 eV above the conduction-band bottom, and the electron gains up to 0.48 eV by exchange with itself.", "A shallow level's depth isn't the hybrid's own, since the model takes the mass and permittivity that the study in r²SCAN used. In our tests on oxides of Zn, Cd or main-group metals, DD-RSH-CAM's gap was usually wider than the measured one, in nine of them by 0.7 eV on average. So this gap may be too wide, and levels may lie nearer one edge or both than is given."]}, "run_times": ["HSE06 single point, with a search for lower states, in our DFT code (80 atoms): 212 s on 8 vCPUs (AMD EPYC).", "HSE06 relaxation, with a search for lower states, in our DFT code (80 atoms): 111 s on 8 vCPUs (AMD EPYC).", "HSE06 band edges of the host in our DFT code (10 atoms): 11 s on 16 vCPUs (AMD EPYC).", "HSE06 relaxation of the host's own cell in our DFT code (10 atoms): 19 s on 8 vCPUs (AMD EPYC).", "HSE06 relaxation, with a search for lower states, in our DFT code, 4 runs (81 atoms): 14 to 23 s each on one H200.", "DD-RSH-CAM single point, with a search for lower states, in our DFT code (80 atoms): 341 s on 8 vCPUs (AMD EPYC).", "DD-RSH-CAM relaxation, with a search for lower states, in our DFT code (80 atoms): 235 s on 8 vCPUs (AMD EPYC).", "DD-RSH-CAM band edges of the host in our DFT code (10 atoms): 16 s on 16 vCPUs (AMD EPYC).", "DD-RSH-CAM relaxation of the host's own cell in our DFT code (10 atoms): 51 s on 8 vCPUs (AMD EPYC).", "DD-RSH-CAM band edges of the host in our DFT code (10 atoms): 34 s on 8 vCPUs (AMD EPYC).", "DD-RSH-CAM relaxation, with a search for lower states, in our DFT code, 4 runs (81 atoms): 22 to 38 s each on one H200.", "HSE06 single point of a reference in our DFT code (1 atoms): 11 s on 8 vCPUs (AMD EPYC).", "r²SCAN single point, with a search for lower states, in our DFT code, 2 runs (80 to 81 atoms): 33 to 84 s each on 8 vCPUs (AMD EPYC, Intel Xeon).", "r²SCAN single point of a reference in our DFT code (1 atoms): 3 s on 8 vCPUs (AMD EPYC)."]}